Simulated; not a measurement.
{"material": "Ruddlesden–Popper Ba₅Ti₄O₁₃, stress-free", "wanted": "its permittivity, soft modes and gap, as a capacitor's dielectric", "series": ["Ruddlesden–Popper A₅Ti₄O₁₃, stress-free: A changes", "Ruddlesden–Popper Baₙ₊₁TiₙO₃ₙ₊₁, stress-free: n changes", "Ruddlesden–Popper Ba₅M₄O₁₃, stress-free: M changes"], "method": "Plane-wave PAW DFT in VASP 6.6.1 (a patched build, r10), at 0 K and without spin, in a neutral periodic cell, Ba₁₀Ti₈O₂₆. It has a cutoff of 600 eV, mostly the GW potentials, a correction for Pulay stress, and 16 k-points, moved a quarter of a step off Γ. The learned potential PET-MAD searched for distortions from 34 shaken starts, and PBEsol relaxed its lowest 3 minima and went on from the lowest. Each functional relaxed the atoms and the lattice itself, and went on downhill wherever a vibration at Γ was unstable, alone or with a strain, whose stiffness was taken from the learned potential. So only distortions with this cell's period were tried. Force constants are by central differences: along all 129 directions in PBEsol, and along the soft and polar ones (16 in r²SCAN+rVV10 and 17 in the LDA) in the others, with PBEsol's between the rest. Optical permittivities and Born charges are by perturbation theory, which VASP doesn't have for meta-GGAs. So each permittivity that is labelled r²SCAN+rVV10 has that functional's structure and forces, but PBEsol's optical part and Born charges on that structure. For fields of 1 MV/cm, the atoms are relaxed at fixed strain under the field's forces on their zero-field Born charges, with the symmetry that the field leaves. Gaps are on a finer mesh through Γ. A hybrid's is for the r²SCAN+rVV10 structure, as PBEsol's gap there plus the hybrid's change from it on a coarse mesh. The dielectric-dependent hybrid is PBE0 with its share of exact exchange set to 1 over PBEsol's mean optical permittivity there.", "definitions": "Permittivities are relative and at fixed strain, for one domain with classical ions at 0 K, and have no part from moving walls, hopping defects or carriers. a, b and c are the conventional axes of the ideal Ruddlesden–Popper structure, as this cell deforms them. Where it shears them, values along a, b and c are along the three perpendicular directions that lie nearest to them. A mean is a third of the trace. A numerical range is for every force constant being 0.1 eV/Å² stiffer or softer, and a permittivity is given as over a value where a direction that carries a dipole is too flat to resolve. The permittivity between two fields is the change in electric displacement over the change in field, each applied to the relaxed cell. An axis's soft mode is the lowest transverse vibration that gives at least a tenth of the ions' permittivity along it, or else the one that gives most. Where several give about a tenth, a slight change in the forces can change which that is. A negative frequency is an imaginary one. A polar distortion is one that allows a polarisation which the ions on their ideal sites wouldn't, and may be only a dopant's off-centring. Shifts are from the nearest ideal sites, less the anions' mean shift. Their polarisation has no part from the electrons, and includes that of the atoms that move around a dopant or vacancy, which isn't ferroelectricity. Space groups hold within 0.012 Å, and coordinations are Hoppe's effective ones. A cell's framework is the bonds of the cations on Ti's sites, up to 1.3 times each one's mean length. The cell counts as its phase while it keeps most of the ideal framework's bonds, gains few others, and keeps roughly its shape, so it may be tilted, distorted, or rebuilt around a dopant.", "known_errors": ["Against measurements, where the first method is judged by marks that were set beforehand. In these checks alone, a cell with any polar distortion counts as having a 1/ε of 0, since none of the measured crystals is ferroelectric.", "1/ε of titanates and KTaO₃ at room temperature, in r²SCAN+rVV10, PBEsol and the LDA: 5 values are off by a mean 46%, 61% and 32%, or with signs −43%, −61% and −12% (mark 20%). That misses. Scored again afterwards, with each polar cell's own permittivity: 5 values are off by a mean 36%, 42% and 32%, or with signs −33%, −41% and −12%.", "1/ε of rutile, titanates and BaZrO₃ under 50 K, in r²SCAN+rVV10, PBEsol and the LDA: 6 values are off by a mean 32%, 49% and 31%, or with signs −27%, −49% and −2.7% (mark 20%). That misses.", "1/ε between undoped oxides or their axes, in r²SCAN+rVV10, PBEsol and the LDA: 20 changes are off by 23%, 24% and 26% of their mean size (mark 50%); the sign is right in 20, 20 and 20 of 20 (mark 80%). That passes. Scored again afterwards, with each polar cell's own permittivity: 20 changes are off by 24%, 26% and 26% of their mean size; the sign is right in 20, 19 and 20 of 20.", "Whether a crystal, alloy or strained film is ferroelectric when cold, in r²SCAN+rVV10, PBEsol and the LDA: it's right in 17, 15 and 17 of 19 (mark 80%). That passes.", "SrTiO₃'s permittivity between ±1 MV/cm at room temperature, from a fit that is probably extrapolated, and which of two directions in rutile a field lowers more, in r²SCAN+rVV10, PBEsol and the LDA: 1 value is off by 39%, 54% and 17%, or with signs 39%, 54% and 17% (mark 30%); the sign is right in 1, 1 and 1 of 1 (mark 100%). That misses.", "Undoped oxides' soft modes at room temperature, in r²SCAN+rVV10, PBEsol and the LDA: 11 values are off by a mean 17%, 27% and 15%, or with signs −14%, −27% and −9% (mark 15%). That misses.", "Undoped oxides' lattice constants at room temperature, in r²SCAN+rVV10, PBEsol and the LDA: 12 values are off by a mean 0.2%, 0.3% and 1.2%, or with signs −0.2%, −0.3% and −1.2% (mark 0.5%). That passes.", "Undoped oxides' optical permittivity, which for the first method is PBEsol's on its structure, in r²SCAN+rVV10, PBEsol and the LDA: 7 values are off by a mean 15%, 16% and 15%, or with signs 15%, 16% and 15% (mark 10%). That misses.", "Undoped oxides' gaps, mostly optical ones, in HSE06, the dielectric-dependent hybrid, r²SCAN+rVV10, PBEsol and the LDA: 18 values are off by a mean 8%, 6%, 29%, 42% and 40%, or with signs −2.6%, 3.0%, −29%, −42% and −40% (mark 10%); 11 changes are off by 38%, 20%, 38%, 48% and 43% of their mean size (mark 50%); the sign is right in 10, 11, 10, 9 and 10 of 11 (mark 80%). That passes.", "A ferroelectric cell's permittivity is that of one frozen domain. So a dopant or strain that makes it more polar can lower it here, and yet raise it at room temperature, by bringing the Curie point nearer. No such permittivity has a check against measurements.", "A finer k-mesh moved a soft mode's force constant by up to 0.1 eV/Å² in rutile, anatase and SrTiO₃, which is about 3% of a permittivity of 100, and 30% of one of 1,000. Equivalent axes can differ by as much. Four cases were repeated whole on finer meshes, which moved their gaps by under 1%.", "In the first 63 repeats in Quantum ESPRESSO, with other potentials, PBEsol's 1/ε differed by a median 3%. Soft crystals differed more: KTaO₃'s permittivity was about 330 here and 2,500 there, and BaO's 109 and 75.", "The learned potential slightly favours polar forms. Of the first 135 cells that were searched again from another seed, two ended lower, by 1 and 4 meV per formula unit. "], "doubts": ["Some of these results are doubtful; see the notes after them."], "static_permittivity_along_a_b_c": {"r²SCAN+rVV10": [45.2, 45.2, 49.6], "PBEsol": [53.8, 53.8, 51.0], "LDA": [105, 105, 47.9]}, "mean_static_permittivity": {"r²SCAN+rVV10": 46.6, "PBEsol": 52.9, "LDA": 86.2}, "principal_static_permittivities": {"r²SCAN+rVV10": [34.7, 49.6, 55.7], "PBEsol": [42.0, 51.0, 65.6], "LDA": [47.9, 82.7, 128]}, "optical_permittivity_along_a_b_c": {"PBEsol on the r²SCAN+rVV10 structure": [5.63, 5.63, 5.76], "PBEsol": [5.69, 5.69, 5.79], "LDA": [5.94, 5.94, 5.9]}, "along b (the most polarisable axis in PBEsol)": {"static_permittivity's_numerical_range": {"r²SCAN+rVV10": [44.3, 46.1], "PBEsol": [52.6, 55.2], "LDA": [101, 110]}, "permittivity_between_fields_of_±1_MV_per_cm": {"r²SCAN+rVV10": 51.4, "PBEsol": 152, "LDA": 219}, "polarisation_gained_in_each_field_uC_per_cm2": {"r²SCAN+rVV10": [5.5, 3.42], "PBEsol": [22.84, 3.96], "LDA": [32.63, 5.98]}, "energy_stored_in_each_field_J_per_cm3": {"r²SCAN+rVV10": [3.15, 1.64], "PBEsol": [8.97, 1.87], "LDA": [3.22, 2.61]}}, "soft_mode_along_a_b_c_per_cm": {"r²SCAN+rVV10": [171, 171, 103], "PBEsol": [158, 158, 100], "LDA": [131, 131, 105]}, "its_share_of_the_ions'_permittivity": {"r²SCAN+rVV10": [0.22, 0.22, 0.15], "PBEsol": [0.31, 0.31, 0.15], "LDA": [0.56, 0.56, 0.14]}, "the_cell's_lowest_and_highest_optical_vibration_per_cm": {"PBEsol": [53, 761]}, "gap_eV": {"r²SCAN+rVV10": 2.58, "PBEsol": 2.14, "LDA": 1.95, "HSE06": 3.71, "dielectric-dependent hybrid": 3.77}, "dielectric-dependent_hybrid's_share_of_exact_exchange": 0.176, "space_group": {"r²SCAN+rVV10": "Fmm2, with a polar distortion", "PBEsol": "Fmm2, with a polar distortion", "LDA": "Fmm2, with a polar distortion"}, "a_b_c_A": {"r²SCAN+rVV10": [4.017, 4.017, 37.038], "PBEsol": [4.001, 4.001, 36.901], "LDA": [3.952, 3.952, 36.659]}, "angles_deg": {"r²SCAN+rVV10": [90.0, 90.0, 89.8], "PBEsol": [90.0, 90.0, 89.9], "LDA": [90.0, 90.0, 89.9]}, "volume_per_formula_unit_A3": {"r²SCAN+rVV10": 298.9, "PBEsol": 295.33, "LDA": 286.28}, "mean_polar_shift_of_Ti_along_a_b_c_A": {"r²SCAN+rVV10": [-0.108, -0.108, 0.0], "PBEsol": [-0.101, -0.101, 0.0], "LDA": [-0.067, -0.067, 0.0]}, "polarisation_of_the_ions'_shifts_by_formal_charges_uC_per_cm2": {"r²SCAN+rVV10": 17.4, "PBEsol": 16.6, "LDA": 11.2}, "mean_angle_at_the_anions_that_join_octahedra_deg": {"r²SCAN+rVV10": 173.8, "PBEsol": 174.0, "LDA": 175.9}, "what_explains_them_in_r²SCAN+rVV10": {"by_element": {"Ba": {"mean_bond_A": 2.812, "shortest_bond_A": 2.731, "coordination": 10.7, "largest_shift_A": 0.1, "mean_PBEsol_born_charge_along_a_b_c_e": [2.77, 2.77, 2.82]}, "Ti": {"mean_bond_A": 1.964, "shortest_bond_A": 1.868, "coordination": 5.4, "largest_shift_A": 0.16, "mean_PBEsol_born_charge_along_a_b_c_e": [6.12, 6.12, 6.1]}, "O": {"largest_shift_A": 0.11, "mean_PBEsol_born_charge_along_a_b_c_e": [-2.95, -2.95, -2.96]}}, "framework's_bonds": {"ideal": 48, "lost": 0, "new": 0}, "valence_edge": {"over_the_mean_potential_at_the_oxygen_cores_eV": 122.01, "elements'_shares": {"O": 0.99}}, "conduction_edge": {"over_the_mean_potential_at_the_oxygen_cores_eV": 124.58, "elements'_shares": {"Ti": 0.9, "O": 0.09}}}, "r²SCAN+rVV10_structure": {"cell_A": [[4.023, 4.023, 0.0], [4.012, -4.012, 0.0], [-2.012, -2.012, -18.519]], "fractional_positions": {"Ba": "0.2070 0.5000 0.4242; 0.1002 0.5000 0.2135; 0.9933 0.5000 0.0000; 0.7070 0.0000 0.4242; 0.2828 0.0000 0.5758; 0.6002 0.0000 0.2135; 0.3867 0.0000 0.7865; 0.4933 0.0000 0.0000; 0.7828 0.5000 0.5758; 0.8867 0.5000 0.7865", "Ti": "0.3212 0.5000 0.6769; 0.4261 0.5000 0.8927; 0.1443 0.0000 0.3231; 0.8212 0.0000 0.6769; 0.0334 0.0000 0.1073; 0.9261 0.0000 0.8927; 0.6443 0.5000 0.3231; 0.5334 0.5000 0.1073", "O": "0.0965 0.2543 0.6776; 0.0965 0.7457 0.6776; 0.2067 0.2551 0.8928; 0.2067 0.7449 0.8928; 0.2923 0.5000 0.5726; 0.3999 0.5000 0.7859; 0.4189 0.2543 0.3224; 0.5965 0.2457 0.6776; 0.3139 0.2551 0.1072; 0.7067 0.2449 0.8928; 0.2196 0.0000 0.4274; 0.7923 0.0000 0.5726; 0.1140 0.0000 0.2141; 0.8999 0.0000 0.7859; 0.0074 0.0000 0.0000; 0.4189 0.7457 0.3224; 0.5965 0.7543 0.6776; 0.3139 0.7449 0.1072; 0.7067 0.7551 0.8928; 0.9189 0.7543 0.3224; 0.9189 0.2457 0.3224; 0.8139 0.7551 0.1072; 0.8139 0.2449 0.1072; 0.7196 0.5000 0.4274; 0.6140 0.5000 0.2141; 0.5074 0.5000 0.0000"}}, "notes_on_the_results": {"doubts": ["The functionals differ more than twofold on the static permittivity along b (the most polarisable axis in PBEsol).", "In PBEsol and the LDA a field of 1 MV/cm seems to switch the cell to another polarisation or form, which may even lie slightly lower, so the permittivity between the fields includes that jump, and may not be reversible.", "In r²SCAN+rVV10, PBEsol and the LDA the cell is polar, so its permittivity may be a frozen ferroelectric's, and far from that at room temperature."]}, "run_times": ["a search with the learned potential PET-MAD, 3 runs (16 to 44 atoms): 40 to 173 s each on 16 vCPUs (AMD EPYC, Intel Xeon).", "PBEsol relaxation in VASP, 6 runs (44 atoms): 513 to 1,813 s each on 32 vCPUs (AMD EPYC, Intel Xeon).", "PBEsol forces on displaced atoms in VASP, 8 runs (44 atoms): 1,254 to 2,787 s each on 32 vCPUs (AMD EPYC, Intel Xeon).", "r²SCAN+rVV10 relaxation in VASP (44 atoms): 3,695 s on 32 vCPUs (Intel Xeon).", "PBEsol permittivity and Born charges by perturbation theory in VASP, 2 runs (44 atoms): 5,425 to 6,464 s each on 32 vCPUs (AMD EPYC).", "r²SCAN+rVV10 forces on displaced atoms in VASP, 6 runs (44 atoms): 1,042 to 1,964 s each on 32 vCPUs (AMD EPYC, Intel Xeon).", "r²SCAN+rVV10 relaxation under constant forces in VASP, 3 runs (44 atoms): 2,416 to 3,875 s each on 32 vCPUs (AMD EPYC, Intel Xeon).", "r²SCAN+rVV10 levels on a fine mesh in VASP (44 atoms): 846 s on 32 vCPUs (AMD EPYC).", "PBEsol relaxation under constant forces in VASP, 4 runs (44 atoms): 940 to 1,357 s each on 32 vCPUs (AMD EPYC, Intel Xeon).", "PBEsol levels on a fine mesh in VASP, 2 runs (44 atoms): 474 to 528 s each on 32 vCPUs (AMD EPYC).", "LDA relaxation in VASP, 2 runs (44 atoms): 598 to 1,314 s each on 32 vCPUs (AMD EPYC, Intel Xeon).", "LDA forces on displaced atoms in VASP, 3 runs (44 atoms): 955 to 1,958 s each on 32 vCPUs (AMD EPYC).", "LDA permittivity and Born charges by perturbation theory in VASP (44 atoms): 3,677 s on 32 vCPUs (AMD EPYC).", "LDA relaxation under constant forces in VASP, 4 runs (44 atoms): 872 to 1,383 s each on 32 vCPUs (AMD EPYC, Intel Xeon).", "LDA levels on a fine mesh in VASP (44 atoms): 504 s on 32 vCPUs (AMD EPYC).", "HSE06 single point in VASP, 3 runs (16 to 44 atoms): 410 to 3,116 s each on 32 vCPUs (AMD EPYC).", "dielectric-dependent hybrid single point in VASP (44 atoms): 2,008 s on 32 vCPUs (AMD EPYC).", "PBEsol relaxation in VASP, 6 runs (16 to 20 atoms): 166 to 265 s each on 16 vCPUs (AMD EPYC, Intel Xeon).", "PBEsol forces on displaced atoms in VASP, 3 runs (16 to 20 atoms): 486 to 845 s each on 16 vCPUs (AMD EPYC).", "r²SCAN+rVV10 relaxation in VASP, 2 runs (16 to 20 atoms): 628 to 1,218 s each on 16 vCPUs (AMD EPYC).", "PBEsol permittivity and Born charges by perturbation theory in VASP, 2 runs (16 to 20 atoms): 1,070 to 1,120 s each on 16 vCPUs (AMD EPYC, Intel Xeon).", "r²SCAN+rVV10 forces on displaced atoms in VASP, 4 runs (16 to 20 atoms): 663 to 1,448 s each on 16 vCPUs (AMD EPYC).", "LDA relaxation in VASP, 2 runs (16 to 20 atoms): 174 to 287 s each on 16 vCPUs (AMD EPYC, Intel Xeon).", "LDA forces on displaced atoms in VASP, 2 runs (16 to 20 atoms): 439 to 547 s each on 16 vCPUs (AMD EPYC).", "PBEsol levels on a fine mesh in VASP, 2 runs (16 to 20 atoms): 188 to 291 s each on 16 vCPUs (AMD EPYC)."]}